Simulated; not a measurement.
{"formula": "Fe3Pd6Au", "space_group": "P2_1/m", "property": "orbital make-up of the electronic states", "method": {"name": "r²SCAN, with Löwdin's projections of the states", "program": "our DFT code", "known_error": "In our tests on 61 crystals, our DFT code and VASP agreed within 0.05 eV on a centre and 1 point on a share nine times in ten, but another choice of orbitals often changes a share by 10 to 60% of itself, and typically moves a centre by 0.1 eV, or by 0.3 for an early metal's d and 0.7 for a metal's p."}, "notes": ["Our DFT code projects the states on free atoms' orbitals, made orthogonal by Löwdin's method, and our own script averages over energy, so counts and shares are approximate.", "A shell's centre is the mean energy of the middle 80% of its filled states, over all its element's atoms, and its marks are the means around their 10% and 90% points. Its count includes its share of the bonds, so a formally empty shell has one too.", "Energies are from the Fermi level, and states are counted down to −12 eV. A shell may have gaps between its marks, so its centre is a mean and needn't be a level. Weight in a distant band can pull a mark far out, and the centre too.", "Densities of states are of both spins, and are converged to about 5%, except beside narrow peaks and in dips. Those at the Fermi level are averaged over about 0.1 eV, so beside a steep edge they take in its tail.", "The rest of the states lies in shells that aren't named, such as most elements' outer s, or in no orbital, as between the atoms. Most metals' empty p shells aren't projected on, so their neighbours' counts and shares take in part of that weight.", "These states are calculated without spin–orbit coupling, which would split Au 5d.", "The remaining notes are on the crystal's structure and ground state.", "r²SCAN puts the magnetic metals Cr, Fe and Co too low in energy beside many of their compounds, so one that has been made can seem unstable, most of all where that element is among its competing phases.", "r²SCAN can give a metal moments that are too large, or that the real one lacks, and can choose the wrong order."], "structure": {"cell": {"a": 7.316, "b": 4.459, "c": 9.837, "beta": 113.93}, "sites": [["Fe", "2e", 0.0747, 0.25, 0.2147], ["Fe", "2e", 0.2867, 0.25, 0.0165], ["Fe", "2e", 0.6676, 0.25, 0.6156], ["Pd", "2e", 0.0647, 0.25, 0.7279], ["Pd", "2e", 0.2887, 0.25, 0.5109], ["Pd", "2e", 0.4546, 0.25, 0.3078], ["Pd", "2e", 0.4785, 0.25, 0.8205], ["Pd", "2e", 0.6868, 0.25, 0.1159], ["Pd", "2e", 0.8874, 0.25, 0.9237], ["Au", "2e", 0.8734, 0.25, 0.4181]], "relaxed_in": "r²SCAN", "starting_structure": "a calculated one from the Alexandria database"}, "values": {"filled_shells": {"Fe 3d": {"electrons_per_atom": 6.4, "centre_eV": -3.94, "lower_mark_eV": -5.6, "upper_mark_eV": -1.2}, "Pd 4d": {"electrons_per_atom": 9.4, "centre_eV": -3.1, "lower_mark_eV": -5.3, "upper_mark_eV": -1.2}, "Au 5d": {"electrons_per_atom": 9.7, "centre_eV": -4.41, "lower_mark_eV": -6.0, "upper_mark_eV": -1.9}}, "states_at_the_fermi_level_per_eV_per_atom": 0.52, "mean_states_per_eV_per_atom_in_ranges_from_the_fermi_level": {"−1.5 to 0 eV": 0.87, "−0.3 to 0 eV": 0.49, "0 to 0.3 eV": 0.6, "0 to 1.5 eV": 0.91}, "shares_at_the_fermi_level_percent": {"Fe 3d": 45, "Pd 4d": 26, "Au 5d": 2, "the rest": 27}, "states_at_the_fermi_level_per_eV_per_atom_of_its_element": {"Fe 3d": 0.78, "Pd 4d": 0.23, "Au 5d": 0.099}}, "ground_state": {"method": "r²SCAN", "program": "our DFT code", "energy_above_hull_meV_per_atom": 40, "magnetic_order": "ferromagnetic"}, "notes_on_the_results": {"notes": ["Within 1.5 eV of the Fermi level the density of states, per eV and atom and averaged over about 0.1 eV, is highest (1.57) at the lower end of that range. Within 1.5 eV of the Fermi level it is lowest (0.47) at −0.15 eV."]}, "run_times": {"this_property": ["Our DFT code, r²SCAN single point with density of states (20 atoms, 160 k-points, 1,200-point k-mesh for the density of states, spin-polarised): 23 min on 16 vCPUs (Intel Xeon)."]}}